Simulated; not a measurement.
{"formula": "Rh3SnB", "space_group": "I4/mcm", "property": "Mössbauer parameters", "of": {"nucleus": "119Sn"}, "method": {"name": "r²SCAN", "program": "dft", "known_error": "In our tests its isomer shifts missed 27 measured ones by 0.12 mm/s on average, and its splittings were typically a quarter off, and too large for tin(II)."}, "notes": ["The parameters are for atoms at rest. Velocities are for the γ ray of 23.87 keV. The splitting has the sign of eQVzz, for the excited level's tabulated quadrupole moment Q of −132 mb (Stone, IAEA, INDC(NDS)-0833, 2021).", "The isomer shift is against CaSnO₃ or SnO₂, from the density at the nucleus by a straight line that is fitted to the measured shifts of 27 sites. How well it ranks similar crystals hasn't been tested.", "Spin–orbit coupling is left out, which can move the gradients at and beside Sn. In our tests it moved some heavy elements' by next to nothing, and Bi's in Bi₂Se₃ by over half."], "structure": {"cell": {"a": 5.73, "c": 8.48}, "sites": [["Rh", "4a", 0, 0, 0.25], ["Rh", "8h", 0.193, 0.693, 0], ["Sn", "4b", 0, 0.5, 0.25], ["B", "4c", 0, 0, 0]], "relaxed_in": "r²SCAN", "starting_structure": "a calculated one from the Alexandria database"}, "values": {"sites": {"Sn": {"isomer_shift_mm_per_s": 1.49, "quadrupole_splitting_mm_per_s": 0.88, "Vzz_1e21_V_per_m2": -10.6, "asymmetry": 0, "Vzz_axis": "along c"}}}, "ground_state": {"method": "r²SCAN", "program": "dft", "energy_above_hull_meV_per_atom": 0, "magnetic_order": "none"}, "notes_on_the_results": {"notes": ["By Löwdin's projections, Sn's valence shell holds 1.32 s and 2.50 p electrons, of which the p orbital along the axis of Vzz holds 0.87 electrons, and the two across it 0.81 each on average. These counts move charge from anions to cations, so they compare only between sites with like neighbours, and to about 0.03 electron. In our tests an imbalance of under 0.2 electron followed the gradient poorly. In a few test crystals an s electron was worth about +3.6 mm/s of shift, and a p electron −0.4."]}, "run_times": {"this_property": ["r²SCAN single point with electric field gradients (10 atoms, 14×14×14 k-mesh): 21 s on 16 vCPUs (AMD EPYC).", "r²SCAN single point with electric field gradients (10 atoms, 11×11×11 k-mesh): 25 s on 4 vCPUs (AMD EPYC).", "r²SCAN single point (10 atoms, 576 k-points): 13 s on 4 vCPUs (AMD EPYC).", "Together these used 8.1 vCPU-minutes."]}}